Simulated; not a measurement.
{"formula": "Ba2Mn2TiSi2O9(PO4)", "space_group": "P-1", "property": "orbital make-up of the electronic states", "method": {"name": "r²SCAN+U (U = 1.7 eV on Mn and 1.4 eV on Ti), with Löwdin's projections of the states", "program": "our DFT code", "known_error": "In our tests on eleven compounds of Cr to Ni, VASP's U, which acts on other orbitals than our DFT code's, gave the d states 1 to 9 points more of the valence edge, in one made the lowest empty state another band's, and moved the d states' centre up by up to 0.4 eV and the anion's p down by up to 0.6 in the five where those were compared, while another choice of orbitals often changes a share by 10 to 60% of itself."}, "notes": ["Our DFT code projects the states on free atoms' orbitals, made orthogonal by Löwdin's method, and our own script averages over energy, so counts and shares are approximate.", "A shell's centre is the mean energy of the middle 80% of its filled states, over all its element's atoms, and its marks are the means around their 10% and 90% points. Its count includes its share of the bonds, so a formally empty shell has one too.", "What a shell has below the lowest energy that is counted, as in the 2s bands of N, O and F, is left out, so its count can be short.", "Energies are from the valence-band top, and states are counted down to −12 eV, or −17 for Ba 5p. A shell may have gaps between its marks, so its centre is a mean and needn't be a level. Weight in a distant band can pull a mark far out, and the centre too.", "The U lowers the filled states of the shell that it acts on and raises the empty ones, so these figures depend on its size.", "The shares of the highest filled and the lowest empty state are means over any states that are degenerate with them. Those within 0.3 eV can differ, since a flatter band nearby can outweigh that state.", "The rest of the states lies in shells that aren't named, such as most elements' outer s, or in no orbital, as between the atoms. Most metals' empty p shells aren't projected on, so their neighbours' counts and shares take in part of that weight.", "The empty d shell of Ba is projected on for the shares, and not for the counts.", "The d shell of Ba is wide enough to take in part of the neighbours' states, so its weight in the filled states can be too high.", "These states are calculated without spin–orbit coupling, which would split Ba 5p.", "The remaining notes are on the crystal's structure and ground state.", "In our tests on oxides, the gap in r²SCAN with a U missed measured ones by 0.5 eV on average, and was about as often too wide as too narrow.", "r²SCAN+U can choose the wrong magnetic order, or give one to a crystal that really has none."], "caution": "The crystal's structure or ground state is in some doubt; see the notes after the results.", "structure": {"cell": {"a": 5.415, "b": 7.042, "c": 14.727, "alpha": 84.31, "beta": 88.05, "gamma": 89.78}, "sites": [["Ba", "2i", 0.2359, 0.3466, 0.6627], ["Ba", "2i", 0.2603, 0.1744, 0.3994], ["Mn", "1a", 0, 0, 0], ["Mn", "1c", 0, 0.5, 0], ["Mn", "2i", 0.4835, 0.2479, 0.9976], ["Ti", "2i", 0.2256, 0.798, 0.7975], ["Si", "2i", 0.2786, 0.4886, 0.1851], ["Si", "2i", 0.2809, 0.9309, 0.1889], ["P", "2i", 0.2509, 0.7198, 0.4782], ["O", "2i", 0.0241, 0.836, 0.4441], ["O", "2i", 0.0223, 0.392, 0.2232], ["O", "2i", 0.0266, 0.0118, 0.2299], ["O", "2i", 0.1313, 0.2592, 0.9571], ["O", "2i", 0.2232, 0.7796, 0.9172], ["O", "2i", 0.24, 0.6999, 0.5842], ["O", "2i", 0.2555, 0.5286, 0.4371], ["O", "2i", 0.281, 0.7021, 0.2177], ["O", "2i", 0.3011, 0.5027, 0.0722], ["O", "2i", 0.2999, 0.9693, 0.0759], ["O", "2i", 0.4752, 0.9914, 0.7671], ["O", "2i", 0.4803, 0.6141, 0.7719], ["O", "2i", 0.4844, 0.8349, 0.445]], "relaxed_in": "r²SCAN+U (U = 1.7 eV on Mn and 1.4 eV on Ti)", "starting_structure": "a calculated one from the Materials Project"}, "values": {"filled_shells": {"Ba 5p": {"electrons_per_atom": 5.9, "centre_eV": -10.29, "lower_mark_eV": -10.6, "upper_mark_eV": -8.6}, "Mn 3d": {"electrons_per_atom": 5.0, "centre_eV": -3.54, "lower_mark_eV": -5.9, "upper_mark_eV": -1.2}, "Ti 3d": {"electrons_per_atom": 1.9, "centre_eV": -4.52, "lower_mark_eV": -6.3, "upper_mark_eV": -2.4}, "Si 3p": {"electrons_per_atom": 0.9, "centre_eV": -5.66, "lower_mark_eV": -7.8, "upper_mark_eV": -3.2}, "P 3p": {"electrons_per_atom": 1.0, "centre_eV": -4.41, "lower_mark_eV": -5.1, "upper_mark_eV": -3.1}, "O 2p": {"electrons_per_atom": 5.1, "centre_eV": -3.45, "lower_mark_eV": -6.5, "upper_mark_eV": -0.9}}, "shares_within_0.3_eV_of_the_valence_band_top_percent": {"O 2p": 84, "Mn 3d": 11, "Ba 5d": 2, "Ti 3d": 1, "the rest": 3}, "shares_within_0.3_eV_of_the_conduction_band_bottom_percent": {"Mn 3d": 46, "O 2p": 46, "Ti 3d": 1, "Si 3p": 1, "the rest": 6}, "shares_of_the_highest_filled_state_percent": {"O 2p": 97, "Ba 5d": 2, "the rest": 2}, "shares_of_the_lowest_empty_state_percent": {"Mn 3d": 45, "O 2p": 45, "Ti 3d": 2, "Si 3p": 1, "the rest": 6}, "other_spins_edge_below_the_valence_band_top_eV": 0.0, "other_spins_edge_above_the_conduction_band_bottom_eV": 2.18, "top_and_bottom_have_opposite_spins": false}, "ground_state": {"method": "r²SCAN+U", "program": "our DFT code", "energy_above_hull_meV_per_atom": 30, "magnetic_order": "ferromagnetic", "kind_of_order_is_decided_in_this_method": false}, "notes_on_the_results": {"notes": ["The highest energy at which Ba 5p holds most of the states is −9.84 eV, and the next band begins 0.50 eV above that.", "The remaining notes are on the crystal's structure and ground state.", "The magnetic order is undecided, since the lowest states are too close to rank with confidence.", "The electrons with a U may settle in several states, and this is the lowest that a search found in this cell."]}, "run_times": {"this_property": ["Our DFT code, r²SCAN+U single point with density of states, 2 runs (42 atoms, 72 k-points, 320-point k-mesh for the density of states, spin-polarised): 7.1 to 7.8 min each on 16 vCPUs (AMD EPYC).", "Of these, the runs added for the analysis of the shells (methods run: r²SCAN+U) used 2.1 vCPU-hours.", "Of these, the runs added for the analysis of the band edges (methods run: r²SCAN+U) used 1.9 vCPU-hours.", "A calculation may also rest on runs that weren't added for it."]}}